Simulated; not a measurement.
{"material": "amorphous Zr₅₁Bi₄₉ oxide", "nominal_atomic_percent": {"Bi": 17.79, "O": 63.7, "Zr": 18.51}, "how_its_cells_were_made": "The learned potential PET-MAD-S 1.6 cooled 6 melts of about 101 atoms (starting temperature 4000 to 4400 K) at 87 to 97 K/ps, with its pressure corrected to DFT's, to 45% of their starting temperature, and then to 300 K in a few ps. VASP, in r²SCAN+rVV10 without spin, then relaxed each glass's atoms and volume at 0 K. Springs kept the hot anions from pairing. So fast a quench leaves more disorder than a real glass has, and the composition may really crystallise or unmix.", "cell": "Number 4 of 6. One cell's values scatter about the glass's.", "atoms_in_the_cell": {"Bi": 18, "O": 65, "Zr": 19}, "structure": {"method": "A learned potential's quench, last relaxed in r²SCAN+rVV10 by our DFT code.", "cubic_cell_side_angstrom": 11.756, "positions_angstrom": {"Bi": [[11.42, 0.11, 6.55], [11.31, 8.14, 0.3], [7.21, 8.02, 5.42], [3.34, 2.29, 11.54], [4.79, 8.39, 8.74], [2.06, 11.2, 3.32], [10.58, 1.36, 3.39], [7.84, 10.55, 8.29], [7.82, 7.26, 1.33], [3.73, 4.79, 8.66], [6.69, 3.87, 10.69], [10.74, 5.09, 10.22], [0.31, 5.54, 6.58], [1.56, 4.26, 2.57], [10.96, 8.64, 7.74], [10.45, 6.27, 3.3], [9.36, 1.58, 10.35], [3.93, 5.69, 5.37]], "O": [[6.55, 6.86, 11.35], [1.16, 10.15, 7.21], [11.02, 3.35, 8.98], [1.46, 8.86, 1.05], [11.02, 10.21, 0.14], [8.95, 8.48, 11.55], [1.52, 3.91, 7.44], [8.72, 2.01, 2.21], [4.52, 4.11, 3.99], [5.23, 1.35, 0.28], [0.06, 2.04, 5.34], [5.35, 0.49, 3.07], [1.88, 4.43, 4.71], [6.16, 6.19, 4.8], [10.01, 10.07, 6.12], [7.07, 3.83, 1.25], [0.41, 0.91, 2.13], [5.79, 6.21, 2.0], [2.43, 3.81, 9.96], [8.36, 11.19, 10.66], [11.0, 3.58, 2.7], [7.24, 11.61, 1.24], [3.78, 7.91, 0.66], [9.8, 10.78, 2.8], [6.34, 9.67, 7.09], [8.83, 8.56, 8.31], [9.04, 8.06, 4.31], [2.88, 1.57, 4.25], [3.93, 11.23, 7.73], [2.03, 6.72, 6.71], [3.96, 8.58, 6.64], [4.04, 6.4, 10.01], [3.24, 1.25, 9.56], [1.6, 1.23, 7.42], [5.52, 0.66, 6.03], [0.83, 6.25, 2.58], [5.95, 9.56, 4.33], [7.36, 9.27, 1.8], [5.09, 10.38, 0.24], [6.63, 9.55, 9.76], [8.87, 5.87, 9.79], [6.25, 0.5, 9.0], [9.5, 3.56, 11.33], [4.75, 4.11, 11.57], [5.26, 3.19, 9.0], [6.53, 2.71, 3.63], [11.65, 8.0, 5.79], [1.15, 8.97, 3.75], [10.07, 5.79, 1.21], [10.06, 0.76, 0.35], [11.3, 6.45, 8.34], [2.31, 11.66, 0.46], [0.12, 11.21, 4.62], [4.0, 2.69, 6.46], [3.17, 7.34, 4.26], [6.35, 7.0, 8.42], [8.42, 5.03, 3.21], [0.76, 2.28, 11.22], [2.99, 10.43, 5.11], [3.7, 9.74, 2.4], [2.64, 9.74, 10.0], [0.51, 0.31, 9.63], [3.09, 5.69, 1.68], [10.57, 8.23, 2.29], [7.41, 1.86, 11.15]], "Zr": [[2.01, 8.59, 5.66], [6.41, 4.81, 3.26], [3.13, 9.83, 0.2], [4.85, 1.99, 4.59], [6.36, 11.62, 10.97], [6.75, 1.77, 1.8], [0.34, 0.42, 0.12], [2.15, 11.18, 8.72], [1.04, 2.47, 9.15], [10.66, 9.47, 4.14], [4.59, 6.15, 0.3], [4.75, 1.39, 7.99], [7.77, 7.5, 9.75], [5.68, 10.34, 2.36], [4.82, 10.42, 5.94], [9.26, 3.88, 1.6], [2.48, 7.62, 2.36], [1.91, 2.6, 5.81], [9.05, 10.48, 0.85]]}}, "density": {"method": "The volume that VASP's r²SCAN+rVV10 gave after the learned potential's quench.", "known_error": "It was 4% from the measured density (root mean square) in 45 oxide glasses and dense films.", "g_per_cm3": 6.68}, "thermal_conductivity": {"method": "Calculated by the harmonic theory of Allen and Feldman, in r²SCAN+rVV10 without spin, by our plane-wave PAW DFT code. That relaxed the cell's atoms again at its volume, to 0.003 eV/Å, and found its force constants by perturbation theory, at 500 eV and Γ. They were interpolated to 4×4×4 wavevectors, with the long-ranged forces of the Born charges. A mode's diffusivity sums its couplings to the others by the heat flux, and we gave that sum's delta function a Gaussian's standard deviation of 0.92 meV, which is four spacings of the lower half of the modes. The modes have Bose–Einstein statistics, and the structure is frozen at every temperature. Anharmonicity, the long free paths of sound waves, any electrons' heat and a film's interfaces are left out.", "known_error": "It usually reads low, and it failed its check on films. For about 55 bulk oxide glasses at room temperature, it gave a median 0.8 of the measured value, and 0.65 to 1.1 for eight in ten. About a quarter of those were measured as diffusivities, which we multiplied by our own heat capacities. For 19 oxide and nitride films the median was 0.8 too, but that range was 0.5 to 1.6, and it predicted the changes between one laboratory's films no better than assuming none. In–Zn and In–Ga–Zn oxides read 0.45 to 0.75, and no oxide of Hf or Zr could be checked. Other temperatures are nearly unchecked, and the cold values can be much lower still, as Si₃N₄'s was at 100 K.", "at_300_k_w_per_m_k": 0.663, "along_x_y_and_z_at_300_k_w_per_m_k": [0.661, 0.691, 0.636], "by_temperature_w_per_m_k": {"100 K": 0.325, "150 K": 0.458, "200 K": 0.553, "250 K": 0.618, "300 K": 0.663, "400 K": 0.717, "500 K": 0.746, "600 K": 0.763}}, "dielectric_response": {"method": "Perturbation theory in r²SCAN+rVV10 by our DFT code, on a shifted 2×2×2 mesh, with the ions' part from the harmonic modes at Γ. One soft mode can dominate that part in a cell.", "known_error": "These weren't themselves checked against measurements. In 356 oxide cells both constants were a median 2% above those of a method in VASP, whose static constant erred by about 25% against measured oxides. That one was 1.6 to 1.8 times too high for five of nine films with much La or Zr, and only 0.4 to 0.6 of the four highest measured constants, those of Nb₂O₅, SrTa₂O₆, LaLuO₃ and a bismuth borate.", "electronic_dielectric_constant": 4.77, "static_dielectric_constant": 31.3, "mean_born_charges_e": {"Bi": 4.02, "O": -2.64, "Zr": 5.21}}, "run_times": ["r²SCAN+rVV10 relaxation, perturbation theory with a field and Allen–Feldman sums in our DFT code (102 atoms): 750 s on 16 vCPUs (AMD EPYC)."]}